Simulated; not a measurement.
{"formula": "CeAsO4", "space_group": "P2_1/c", "property": "magnetic ordering temperature, exchange couplings and magnons", "method": {"name": "r²SCAN+U (U = 1 eV on Ce) fit to collinear orders' energies, with a classical Monte Carlo", "program": "The DFT code and UppASD 6.0.2", "known_error": "Our tests had too few crystals with such spins to give its error."}, "notes": ["These values belong to the calculated collinear order, which may well not be the real one, and another order would have others.", "The couplings are from the energies of collinear orders, with the relaxed crystal held. 14 runs were made, in cells of up to 48 atoms. The k-meshes have 16 to 36 points.", "The Curie–Weiss temperature is much rougher than an ordering temperature, and can have the wrong sign where couplings compete.", "With the same couplings, quantum spins S would have mean-field and Curie–Weiss temperatures (S + 1)/S times as large as these classical ones.", "With a U the couplings and magnons may still be too strong. Classical spins order too low, which can hide that in the temperature.", "The remaining notes are on the crystal's structure and ground state.", "A real form can lie above another if it is made at high pressure or temperature. DFT can also misrank two forms, as r²SCAN puts rutile above anatase, and hcp Co above bcc.", "In our tests on UO₂, CeO₂ and CeF₃, the gap in r²SCAN+U was about 1 to 3 eV too narrow (against the measured gaps in Chen and Kaltsoyannis, J. Phys. Chem. C 126, 11426, 2022; Lukens et al., Chemical Science, 2023; and Itoh et al., Journal of Luminescence, 2009).", "r²SCAN+U can choose the wrong magnetic order, or give one to a crystal that really has none."], "caution": "Some of these results are doubtful; see the notes after them.", "structure": {"cell": {"a": 6.739, "b": 7.185, "c": 8.397, "beta": 126.37}, "sites": [["Ce", "4e", 0.1829, 0.153, 0.2817], ["As", "4e", 0.3115, 0.6632, 0.1971], ["O", "4e", 0.1093, 0.6575, 0.6104], ["O", "4e", 0.1785, 0.0027, 0.7471], ["O", "4e", 0.3443, 0.6085, 0.0178], ["O", "4e", 0.3941, 0.2141, 0.1174]], "relaxed_in": "r²SCAN+U (U = 1 eV on Ce)", "starting_structure": "a measured one from the Crystallography Open Database"}, "values": {"curie_temperature_K": null}, "ground_state": {"method": "r²SCAN+U", "program": "dft", "energy_above_hull_meV_per_atom": 6, "magnetic_order": "ferromagnetic", "kind_of_order_is_decided_in_this_method": false}, "notes_on_the_results": {"notes": ["The fit is too poor for any of the figures below to be given as a value. Such a misfit comes from couplings of more than two spins, from orbitals that are filled differently in different orders, or from longer couplings than could be fitted.", "They are fitted to E = −Σ J e·e over pairs of unit vectors, so a positive J favours parallel spins. There are 7 couplings, out to 5.9 Å, which take in those of longer bonds. Of the couplings, 3 are too small to tell from none, and taken as none. The fit misses the energies by 0.01 meV per spin, where those energies span 0.10 meV per spin. The spins are Ce 1.0 μB, by the orders' net moments. Spin–orbit coupling is left out, and the functional describes the f moments of Ce badly, so what follows may be far from the truth.", "The chief couplings in meV, each with the first atom's number of such neighbours: Ce–Ce +0.03 (2 at 4.21 Å), +0.01 (1 at 4.24 Å), +0.01 (2 at 4.42 Å), 0.00 (2 at 5.61 Å).", "All of one atom's couplings add up to: Ce +0.10 meV.", "In the model this order is stable against every small turn, so no spiral, canting or other order lies lower.", "In a classical Monte Carlo (UppASD) it orders at 0.24 K, against 0.39 K in mean field. The Curie–Weiss temperature is +0.39 K.", "Magnons, by UppASD's linear spin-wave theory without anisotropy: their band is 0.37 meV wide, and the stiffness D of ħω = Dq² is 0.49 meV Å², the geometric mean of three principal values that run from 0.25 to 0.96. That is an exchange stiffness A of 0.00 pJ/m.", "The remaining notes are on the crystal's structure and ground state.", "The crystal lies 6 meV per atom above another structure of this formula, one from the Materials Project in space group P2_1/c, which starts out like this one and relaxes to a lower minimum.", "The magnetic order is undecided, since the lowest states are too close to rank with confidence.", "The gap depends on the order: in r²SCAN+U and on the same k-points, another state, with opposed spins and no net moment, has a gap that is 0.05 eV wider.", "The lower structure of this formula is probably the crystal itself, calculated on other k-points, so the energy above the hull may be only their error."]}, "run_times": {"this_property": ["r²SCAN+U single point, 14 runs (spin-polarised): from 41 s (24 atoms, 36 k-points) to 2.6 min (48 atoms, 16 k-points) on 16 vCPUs (AMD EPYC), summing to 19 min.", "UppASD, classical Heisenberg Monte Carlo temperature scan with the model's ground state and spin waves (4 spins and 14 couplings per cell, supercells of some thousands of spins): 13 s on 16 vCPUs (Intel Xeon).", "Together these used 5.0 vCPU-hours."]}}